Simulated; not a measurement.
{"formula": "CaAlSiN3", "space_group": "P2_1", "property": "Pockels effect", "method": {"name": "r²SCAN perturbation theory for χ⁽²⁾, the Raman tensors, the Born charges and the vibrations at Γ, in a clamped cell at 0 K and at low optical frequency", "program": "The DFT code for χ⁽²⁾, the Raman tensors and the refractive indices for the vibrations, the Born charges and the clamped permittivity for the crystal's structure, with our own scripts for combining those by Veithen, Gonze and Ghosez's formula", "known_error": "In our tests on ten bulk crystals with gaps over 1.5 eV in r²SCAN, a main entry was typically 16% from the measured one and 0.6 to 1.3 times it, but three or four times off against films of AlN and GaN, and other entries were rougher."}, "notes": ["r is in Voigt's notation, with x along a, y along b and z normal to both. Symmetry gives the entries that aren't listed, and all change sign in the inverted crystal.", "Each largest value is over all polarisations of the light and directions of the field. The field's sense, which isn't given, is the one that makes r positive, and its parts' signs follow that.", "A field E changes the refractive index n by −n³rE/2.", "The electrons' and the ions' parts are given for the six largest entries only.", "The remaining notes are on the crystal's structure and ground state.", "The gap in r²SCAN is typically 20 to 30% too narrow, by our tests."], "structure": {"cell": {"a": 5.648, "b": 5.043, "c": 5.662, "beta": 119.6}, "sites": [["Ca", "2a", 0.1905, 0, 0.0059], ["Al", "2a", 0.1683, 0.4686, 0.6528], ["Si", "2a", 0.4833, 0.9722, 0.6499], ["N", "2a", 0.1739, 0.1059, 0.5836], ["N", "2a", 0.2604, 0.5061, 0.0166], ["N", "2a", 0.4213, 0.6305, 0.5672]], "relaxed_in": "r²SCAN", "starting_structure": "a guess, made by putting other elements into another crystal's structure, and relaxing or resizing it with learned potentials"}, "values": {"largest_r_pm_per_V": 0.91, "largest_n3r_pm_per_V": 8.39, "largest_n3r_over_the_permittivity_along_the_field_pm_per_V": 0.76, "of_the_largest_r": {"light_polarised": "along b", "field": "along b", "electrons_part_pm_per_V": 0.44, "ions_part_pm_per_V": 0.47, "clamped_permittivity_along_the_field": 11.1, "vibrations_that_give_most": [{"frequency_cm-1": 226, "part_pm_per_V": 0.45, "kinetic_energy": "73% on Ca and 12% on N"}, {"frequency_cm-1": 433, "part_pm_per_V": 0.2, "kinetic_energy": "55% on N, 30% on Al and 12% on Si"}, {"frequency_cm-1": 727, "part_pm_per_V": -0.17, "kinetic_energy": "77% on N and 19% on Al"}]}, "r_pm_per_V": {"r22": 0.91, "r12": 0.36, "r61": 0.24, "r43": -0.15, "r52": 0.15, "r41": 0.14, "r32": -0.14, "r63": 0.1}, "electrons_parts_pm_per_V": {"r22": 0.44, "r12": -0.25, "r61": -0.24, "r43": -0.25, "r52": 0.1, "r41": 0.1}, "ions_parts_pm_per_V": {"r22": 0.47, "r12": 0.61, "r61": 0.48, "r43": 0.09, "r52": 0.05, "r41": 0.05}, "refractive_indices_for_light_polarised": {"along a": 2.08, "along b": 2.098, "at θ = 1° from z and φ = 180° from x": 2.125}}, "ground_state": {"method": "r²SCAN", "program": "dft", "energy_above_hull_meV_per_atom": 0, "magnetic_order": "none"}, "notes_on_the_results": {"notes": ["The electrons' response keeps r²SCAN's own gap, which is about 3.9 eV on its k-mesh, though a mesh can miss the band edges. The cell is clamped, as above its acoustic resonances, so the part that a piezoelectric strain adds is left out.", "The product n³r is largest for about the same light and field as r.", "The ratio of n³r to the clamped permittivity along the field is largest for about the same light and field as r.", "The structure was relaxed with older ones. The vibrations and the Born charges have the older ones too."]}, "run_times": {"this_property": ["r²SCAN DFPT Γ-point phonons, permittivity and Born charges with their ground state (12 atoms, 64 k-points, further k-points of its own for the field's response): 24 s on 16 vCPUs (AMD EPYC).", "r²SCAN DFPT Raman tensors and χ⁽²⁾ with their ground state (12 atoms, 3×3×3 k-mesh, further k-points of its own for the field's response): 52 s on 16 vCPUs (Intel Xeon).", "Together these used 20 vCPU-minutes."]}}